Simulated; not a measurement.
{"formula": "Ag2Mg2AsO6", "space_group": "C2/m", "property": "orbital make-up of the electronic states", "method": {"name": "r²SCAN, with Löwdin's projections of the states", "program": "our DFT code", "known_error": "In our tests on 61 crystals, our DFT code and VASP agreed within 0.05 eV on a centre and 1 point on a share nine times in ten, but another choice of orbitals often changes a share by 10 to 60% of itself, and typically moves a centre by 0.1 eV, or by 0.3 for an early metal's d and 0.7 for a metal's p."}, "notes": ["Our DFT code projects the states on free atoms' orbitals, made orthogonal by Löwdin's method, and our own script averages over energy, so counts and shares are approximate.", "A shell's centre is the mean energy of the middle 80% of its filled states, over all its element's atoms, and its marks are the means around their 10% and 90% points. Its count includes its share of the bonds, so a formally empty shell has one too.", "What a shell has below the lowest energy that is counted, as in the 2s bands of N, O and F, is left out, so its count can be short.", "Energies are from the Fermi level, and states are counted down to −12 eV, or −17 for As 4s. A shell may have gaps between its marks, so its centre is a mean and needn't be a level. Weight in a distant band can pull a mark far out, and the centre too.", "Densities of states are of both spins, and are converged to about 5%, except beside narrow peaks and in dips. Those at the Fermi level are averaged over about 0.1 eV, so beside a steep edge they take in its tail.", "The rest of the states lies in shells that aren't named, such as most elements' outer s, or in no orbital, as between the atoms. Most metals' empty p shells aren't projected on, so their neighbours' counts and shares take in part of that weight.", "The remaining notes are on the crystal's structure and ground state.", "Without a U, r²SCAN can turn an insulating oxide or halide with moments into a metal.", "r²SCAN can give a metal moments that are too large, or that the real one lacks, and can choose the wrong order."], "caution": "The crystal's structure or ground state is in some doubt; see the notes after the results.", "structure": {"cell": {"a": 5.161, "b": 8.991, "c": 5.766, "beta": 93.48}, "sites": [["Ag", "4g", 0, 0.1577, 0], ["Mg", "4h", 0, 0.3367, 0.5], ["As", "2c", 0, 0, 0.5], ["O", "4i", 0.2788, 0, 0.3274], ["O", "8j", 0.1612, 0.1525, 0.6767]], "relaxed_in": "r²SCAN", "starting_structure": "a calculated one from the Alexandria database"}, "values": {"filled_shells": {"Ag 4d": {"electrons_per_atom": 9.6, "centre_eV": -2.98, "lower_mark_eV": -4.6, "upper_mark_eV": -1.3}, "As 4s": {"electrons_per_atom": 0.6, "centre_eV": -9.42, "lower_mark_eV": -9.6, "upper_mark_eV": -8.4}, "As 4p": {"electrons_per_atom": 1.1, "centre_eV": -5.72, "lower_mark_eV": -6.4, "upper_mark_eV": -3.4}, "O 2p": {"electrons_per_atom": 5.1, "centre_eV": -3.07, "lower_mark_eV": -6.0, "upper_mark_eV": -1.0}}, "states_at_the_fermi_level_per_eV_per_atom": 0.23, "mean_states_per_eV_per_atom_in_ranges_from_the_fermi_level": {"−1.5 to 0 eV": 0.55, "−0.3 to 0 eV": 0.34, "0 to 0.3 eV": 0.24, "0 to 1.5 eV": 0.061}, "shares_at_the_fermi_level_percent": {"O 2p": 54, "Ag 4d": 37, "the rest": 9}, "states_at_the_fermi_level_per_eV_per_atom_of_its_element": {"Ag 4d": 0.47, "As 4s": 0.001, "As 4p": 0.005, "O 2p": 0.23}}, "ground_state": {"method": "r²SCAN", "program": "our DFT code", "energy_above_hull_meV_per_atom": 88, "magnetic_order": "ferromagnetic", "kind_of_order_is_decided_in_this_method": false}, "notes_on_the_results": {"notes": ["Within 1.5 eV of the Fermi level the density of states, per eV and atom and averaged over about 0.1 eV, is highest (1.07) at the lower end of that range. Within 1.5 eV of the Fermi level it is lowest (0.000) at the upper end of that range.", "The remaining notes are on the crystal's structure and ground state.", "The magnetic order is undecided, since a rougher run with opposed spins, which are slight within the atomic spheres, ended near or below parallel spins and wasn't followed up.", "The ground state's Fermi level lies about 0.5 eV below a gap of about 1.9 eV, with 1 hole between them for every 11 atoms."]}, "run_times": {"this_property": ["Our DFT code, r²SCAN single point with density of states (11 atoms, 384 k-points, 2,700-point k-mesh for the density of states, spin-polarised): 75 s on 16 vCPUs (AMD EPYC)."]}}